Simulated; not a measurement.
{"material": "amorphous LaAlO₃", "defect": "interstitial Ag", "method": "These results are calculated by density functional theory, in the hybrid HSE06 unless a key names another functional. The film is modelled by 6 periodic cells, with no surface, which were chosen from 8 for a low energy and a wide gap. First the learned potential PET-MAD-S 1.6 quenched them from the melt at about 60 K/ps, with springs to keep hot anions from pairing. r²SCAN then aged each by keeping whichever of over 100 local disturbances lowered it, and r²SCAN+rVV10 relaxed it to zero stress. Plain r²SCAN then relaxed its atoms once more. Each site is a random hollow of a cell. The film only relaxes about the defect, and isn't melted or annealed with it, so an impurity that was there during growth may be bonded otherwise. The search can move the defect by a bond or more, and to another place at each charge. Our plane-wave PAW DFT code relaxed each charge at fixed volume and spin, first in r²SCAN (500 eV) from distorted starts and from the neighbouring charges' structures, and then in HSE06 (450 eV) from the best of those, at the k-point (¼, ¼, ¼), with Γ too for the band edges. Spin–orbit coupling and zero-point motion are left out. Charged cells have Kumagai and Oba's correction, and vertical levels that of Gake et al., both in our own code, with the film's dielectric constants from perturbation theory in r²SCAN, at Γ in one to three of its cells.", "known_error": "In our tests, mostly on vacancies, H and main-group guests in oxides and nitrides, a site's thermodynamic level in HSE06 moved by 0.05 eV in VASP at the same structures (root mean square), by 0.2 in a cell four times as large, and by 0.2 with 60% more starts, which moved a mean of six sites by 0.1. Most hardly moved, and a few by 1 eV or more. Those starts moved HSE06's vertical levels by 0.4 eV, and formation energies in both HSE06 and r²SCAN by 0.2, apart from two sites in Si₃N₄. Where we compared them, HSE06's gaps of such cells lay from about 1.5 eV under measured ones (SiO₂ and AlN) to about 1 over (Nb₂O₅), so whether a level near an edge is in a real film's gap isn't settled.", "check_against_measurements": "In HSE06, eleven vertical levels in amorphous oxides were 0.9 eV from measured absorption, photoemission and detrapping energies (root mean square), which misses our bar of 0.6, though an absorption also has the attraction that these leave out. The error in a change was 1.2 eV, against 2.1 for predicting none. HSE06's thermodynamic levels in two silicate glasses failed against redox potentials in melts: under 80% of pairs were in order, and changes were worse than predicting none. A melt compensates each charge and these cells don't, and the errors follow the defect's charge, by about 1 eV for each unit.", "definitions": "A level is the Fermi level at which two relaxed charges are equal in energy, whatever barrier lies between them. A vertical level keeps the atoms of its first charge, and has no attraction between electron and hole. Each method's edges are its own highest filled and lowest empty levels of the same cell with nothing added. They can be tail states, and they and the film's own traps can lie on the miscoordinated atoms that a fast quench leaves. U is the level at which a charge gains an electron less that at which it loses one. It is given only at sites where every carrier is on or beside the defect, and the spin on the Ag changes in both steps with no bond between anions made or broken, so its mean needn't be the difference of the mean levels. A carrier counts as spread if under about half of it lies in a sphere of 15 atoms' volume. So small a cell can't hold a shallow, hydrogen-like state. A state with no unpaired electron is spin-restricted. Each method has its own state of each charge, which is the lowest that it found, except that one with a spread carrier has to be 0.7 eV lower to count, and one with a carrier trapped elsewhere 0.5 eV. Charges that weren't tried can be lower, as the film itself can trap further carriers. A bond is any contact within 0.45 Å of the covalent radii's sum that no third atom bridges at over 80°. Formation energies have the Fermi level at the method's own valence edge, and exchange atoms with fcc Ag. They leave out what the glass itself gained, where undoing the defect shows a gain. If the Ag held all the change, its formal valence would be the charge. An atom's spin or share is that in its Voronoi cell.", "charges_tried": ["+3", "+2", "+1", "0", "−1"], "site": "3 of 6", "place_angstrom": [5.41, 3.2, 6.11], "the_host_cells_atoms_by_number_of_bonds_in_r2scan": {"Al": {"4": 19, "5": 2}, "La": {"6": 5, "7": 14, "8": 1, "9": 1}, "O": {"3": 23, "4": 38, "5": 2}}, "structure_before_relaxing_made_from_the_r2scan_host": {"lattice_angstrom": [[11.332, 0.289, -0.009], [0.288, 11.696, -0.043], [-0.014, -0.048, 11.391]], "positions_angstrom": {"Al1": [4.22, 6.89, 7.41], "Al2": [6.36, 9.76, 7.39], "Al3": [9.14, 10.61, 2.64], "Al4": [6.61, 5.69, 11.42], "Al5": [6.02, 2.15, 4.17], "Al6": [5.39, 3.03, 1.18], "Al7": [9.27, 9.07, 5.25], "Al8": [6.73, 0.78, 8.24], "Al9": [10.69, 9.24, 0.41], "Al10": [2.46, 10.74, 2.76], "Al11": [7.41, 11.11, 5.25], "Al12": [1.83, 2.21, 9.28], "Al13": [9.64, 5.77, 4.71], "Al14": [2.27, 3.76, 0.57], "Al15": [2.52, 9.67, 0.08], "Al16": [8.37, 2.14, 6.21], "Al17": [7.69, 10.4, 10.29], "Al18": [0.33, 8.42, 3.4], "Al19": [1.83, 5.72, 2.81], "Al20": [10.42, 1.6, 8.35], "Al21": [4.08, 7.48, 1.73], "La22": [7.16, 7.53, 2.71], "La23": [0.74, 7.24, 6.71], "La24": [10.28, 5.28, 1.05], "La25": [4.07, 8.84, 4.82], "La26": [1.41, 10.44, 8.62], "La27": [11.18, 1.09, 0.65], "La28": [5.16, 8.24, 10.09], "La29": [1.58, 6.44, 10.12], "La30": [5.7, 11.02, 2.06], "La31": [7.32, 6.85, 6.57], "La32": [8.86, 7.44, 9.9], "La33": [4.57, 4.0, 8.62], "La34": [3.71, 0.55, 6.22], "La35": [1.33, 3.65, 6.16], "La36": [4.19, 0.34, 10.24], "La37": [10.05, 4.83, 7.87], "La38": [11.36, 0.13, 5.2], "La39": [4.44, 5.01, 4.81], "La40": [2.5, 2.06, 3.14], "La41": [8.19, 2.7, 10.36], "La42": [8.75, 2.63, 3.09], "O43": [0.9, 5.41, 8.15], "O44": [11.14, 5.66, 5.6], "O45": [5.4, 5.62, 7.05], "O46": [6.68, 6.4, 9.81], "O47": [0.99, 8.23, 8.74], "O48": [1.59, 5.32, 1.06], "O49": [2.4, 3.65, 10.2], "O50": [7.17, 2.9, 5.22], "O51": [5.68, 11.31, 8.11], "O52": [2.44, 10.52, 6.48], "O53": [1.12, 2.66, 1.25], "O54": [5.78, 10.42, 5.69], "O55": [2.11, 4.34, 3.9], "O56": [7.66, 9.73, 2.36], "O57": [4.38, 2.38, 4.61], "O58": [1.89, 9.23, 3.41], "O59": [7.91, 9.44, 6.34], "O60": [3.21, 10.84, 1.17], "O61": [9.77, 1.91, 5.15], "O62": [5.22, 8.37, 7.45], "O63": [3.37, 9.92, 9.95], "O64": [4.96, 8.77, 2.56], "O65": [3.75, 3.53, 1.46], "O66": [8.91, 7.47, 4.58], "O67": [0.89, 0.22, 2.89], "O68": [9.0, 2.55, 7.82], "O69": [10.5, 9.46, 2.22], "O70": [1.67, 1.52, 5.32], "O71": [3.71, 6.55, 9.04], "O72": [6.22, 3.98, 11.37], "O73": [3.38, 6.54, 3.02], "O74": [3.4, 4.09, 6.66], "O75": [10.83, 7.5, 11.33], "O76": [9.23, 0.47, 2.06], "O77": [9.17, 9.74, -0.37], "O78": [10.13, 1.41, 10.04], "O79": [1.7, 0.75, 10.23], "O80": [11.07, 11.86, 7.42], "O81": [11.04, 9.12, 5.07], "O82": [8.59, 5.1, 5.97], "O83": [5.89, 6.99, 4.61], "O84": [8.08, 6.33, 0.85], "O85": [9.42, 4.93, 10.08], "O86": [7.49, 0.6, 6.64], "O87": [9.46, 3.07, 0.93], "O88": [0.76, 9.86, 11.37], "O89": [0.43, 2.48, 8.23], "O90": [7.25, 9.23, 8.97], "O91": [6.58, 0.5, 3.95], "O92": [6.18, 2.37, 8.69], "O93": [3.1, 7.04, 6.08], "O94": [3.8, 11.29, 3.76], "O95": [7.56, 0.32, 9.71], "O96": [3.06, 8.03, 0.41], "O97": [5.42, 6.73, 0.87], "O98": [9.02, 10.65, 4.44], "O99": [5.25, 1.35, 0.69], "O100": [0.45, 6.73, 3.13], "O101": [9.46, 4.92, 3.2], "O102": [3.29, 1.79, 8.36], "O103": [9.52, 7.13, 7.76], "O104": [6.15, 10.3, -0.23], "O105": [6.32, 3.06, 2.68], "Ag106": [5.41, 3.2, 6.11]}}, "gap_in_hse06_ev": 5.32, "gap_in_r2scan_ev": 4.25, "levels": [{"charges": "+3/+2", "above_valence_edge_in_hse06_ev": 1.02, "below_conduction_edge_in_hse06_ev": 4.31, "above_valence_edge_in_r2scan_ev": 0.49}, {"charges": "+2/+1", "above_valence_edge_in_hse06_ev": 1.1, "below_conduction_edge_in_hse06_ev": 4.22, "above_valence_edge_in_r2scan_ev": 0.62}, {"charges": "+1/0", "above_valence_edge_in_hse06_ev": 4.41, "below_conduction_edge_in_hse06_ev": 0.92, "above_valence_edge_in_r2scan_ev": 3.42}, {"charges": "0/−1", "above_valence_edge_in_hse06_ev": 3.72, "below_conduction_edge_in_hse06_ev": 1.6, "above_valence_edge_in_r2scan_ev": 2.95}, {"charges": "+1/−1", "above_valence_edge_in_hse06_ev": 4.06, "below_conduction_edge_in_hse06_ev": 1.26, "above_valence_edge_in_r2scan_ev": 3.19}], "vertical_levels": [{"from_charge": "+3", "to_charge": "+2", "above_valence_edge_in_hse06_ev": 2.55, "below_conduction_edge_in_hse06_ev": 2.77}, {"from_charge": "+2", "to_charge": "+3", "above_valence_edge_in_hse06_ev": -0.24, "below_conduction_edge_in_hse06_ev": 5.57, "notes_on_hse06": ["Here it lies within the valence band."]}, {"from_charge": "+2", "to_charge": "+1", "above_valence_edge_in_hse06_ev": 2.91, "below_conduction_edge_in_hse06_ev": 2.42}, {"from_charge": "+1", "to_charge": "+2", "above_valence_edge_in_hse06_ev": -0.35, "below_conduction_edge_in_hse06_ev": 5.67, "notes_on_hse06": ["Here it lies within the valence band."]}, {"from_charge": "0", "to_charge": "+1", "above_valence_edge_in_hse06_ev": 2.94, "below_conduction_edge_in_hse06_ev": 2.39}, {"from_charge": "0", "to_charge": "−1", "above_valence_edge_in_hse06_ev": 5.25, "below_conduction_edge_in_hse06_ev": 0.08}, {"from_charge": "−1", "to_charge": "0", "above_valence_edge_in_hse06_ev": 2.5, "below_conduction_edge_in_hse06_ev": 2.82}], "u_by_charge_in_hse06_ev": {"+2": 0.08, "+1": 3.31, "0": -0.68}, "states_in_hse06": [{"charge": "+3", "unpaired_electrons": 0, "carriers": "on or beside the defect", "lowest_of_the_charges_tried_at_fermi_levels": "below 1.02 eV", "formation_energy_in_r2scan_ev": -1.57, "correction_included_in_hse06_ev": 1.6, "bonds_of_the_added_Ag": "O at 1.91, O at 1.98, O at 2.00, O at 2.04 Å", "other_minima": [{"uncorrected_energy_over_this_in_hse06_ev": 0.91, "unpaired_electrons": 2}], "unpaired_electrons_tried_in_either_method": [0, 2], "starts": {"HSE06": 2, "r²SCAN": 26}, "largest_force_ev_per_angstrom": 0.014, "relaxed_positions_of_atoms_that_moved_over_0.15_angstrom": {"Al1": [3.91, 6.83, 7.25], "Al3": [9.07, 10.57, 2.47], "Al4": [6.54, 5.63, 11.76], "Al11": [7.29, 10.95, 5.17], "Al12": [1.96, 2.49, 9.21], "Al13": [9.68, 5.62, 4.71], "Al14": [2.35, 3.86, 0.69], "Al16": [8.7, 1.56, 6.15], "Al19": [1.74, 5.82, 2.94], "Al20": [10.63, 1.64, 8.34], "La23": [0.41, 7.25, 6.73], "La25": [3.86, 8.92, 4.85], "La28": [5.06, 8.31, 9.91], "La32": [8.73, 7.3, 9.97], "La33": [4.79, 4.31, 8.92], "La35": [1.88, 3.92, 6.35], "La38": [11.66, 0.08, 5.2], "La39": [4.65, 5.05, 4.06], "La41": [8.34, 2.75, 10.36], "La42": [8.83, 2.49, 3.03], "O44": [11.08, 5.4, 5.74], "O45": [7.07, 4.96, 8.25], "O46": [6.41, 6.51, 10.27], "O48": [1.55, 5.36, 1.2], "O49": [2.54, 3.79, 10.34], "O50": [7.4, 2.5, 5.27], "O55": [2.22, 4.47, 4.01], "O56": [7.6, 9.75, 2.03], "O57": [4.47, 2.55, 4.78], "O58": [1.76, 9.38, 3.42], "O59": [7.79, 9.28, 6.25], "O61": [9.85, 1.48, 4.9], "O62": [5.16, 8.2, 7.33], "O65": [3.81, 3.7, 1.68], "O66": [8.95, 7.32, 4.67], "O68": [9.17, 2.39, 7.64], "O70": [1.76, 1.74, 5.44], "O73": [3.22, 6.76, 3.12], "O74": [4.39, 5.22, 6.68], "O77": [9.13, 9.69, -0.53], "O79": [1.94, 0.87, 9.9], "O82": [8.4, 4.97, 5.88], "O84": [8.09, 6.26, 1.02], "O86": [7.59, 0.26, 6.63], "O89": [0.49, 2.66, 8.23], "O91": [6.44, 0.42, 3.95], "O92": [6.22, 2.41, 8.07], "O93": [2.7, 7.36, 6.15], "O95": [7.41, 0.4, 9.7], "O96": [3.21, 7.99, 0.38], "O97": [5.43, 6.33, 1.57], "O98": [8.75, 10.42, 4.24], "O99": [5.08, 1.37, 0.79], "O100": [0.33, 6.76, 3.29], "O101": [9.59, 4.72, 3.24], "O102": [3.28, 2.59, 8.03], "Ag106": [7.14, 3.72, 6.8]}}, {"charge": "+2", "unpaired_electrons": 1, "carriers": "on or beside the defect", "lowest_of_the_charges_tried_at_fermi_levels": "above 1.02 eV and below 1.10 eV", "formation_energy_in_r2scan_ev": -1.08, "correction_included_in_hse06_ev": 0.83, "bonds_of_the_added_Ag": "O at 2.02, O at 2.07, O at 2.19, O at 2.30 Å", "atoms_with_most_spin": [{"atom": "Ag106", "spin": 0.42}, {"atom": "O45", "spin": 0.24, "from_the_added_atom_angstrom": 2.0, "bonds": "Ag at 2.02, La at 2.37, La at 2.40 Å"}, {"atom": "O82", "spin": 0.14, "from_the_added_atom_angstrom": 2.2, "bonds": "Al at 1.81, Ag at 2.19, La at 2.33, La at 2.50 Å"}, {"atom": "O92", "spin": 0.11, "from_the_added_atom_angstrom": 2.3, "bonds": "Al at 1.75, Ag at 2.30, La at 2.44, La at 2.82 Å"}], "unpaired_electrons_tried_in_either_method": [1], "starts": {"HSE06": 1, "r²SCAN": 19}, "largest_force_ev_per_angstrom": 0.037, "relaxed_positions_of_atoms_that_moved_over_0.15_angstrom": {"Al1": [3.92, 6.81, 7.23], "Al3": [9.08, 10.6, 2.5], "Al4": [6.53, 5.62, 11.86], "Al11": [7.29, 11.01, 5.18], "Al12": [1.95, 2.49, 9.21], "Al13": [9.78, 5.69, 4.69], "Al14": [2.31, 3.87, 0.7], "Al16": [8.62, 1.69, 6.15], "Al19": [1.73, 5.84, 2.95], "Al20": [10.6, 1.66, 8.34], "La23": [0.43, 7.31, 6.77], "La25": [3.87, 8.93, 4.85], "La28": [5.05, 8.33, 9.86], "La32": [8.69, 7.24, 9.98], "La33": [4.81, 4.29, 8.96], "La35": [1.93, 3.98, 6.36], "La38": [11.62, 0.13, 5.23], "La39": [4.65, 5.06, 4.05], "La40": [2.43, 2.16, 3.25], "O44": [11.18, 5.5, 5.73], "O45": [6.85, 5.24, 8.24], "O46": [6.39, 6.65, 10.48], "O48": [1.56, 5.38, 1.2], "O49": [2.49, 3.8, 10.34], "O50": [7.37, 2.57, 5.2], "O52": [2.51, 10.67, 6.53], "O55": [2.23, 4.49, 3.99], "O56": [7.61, 9.77, 2.09], "O57": [4.45, 2.55, 4.76], "O58": [1.77, 9.38, 3.43], "O59": [7.82, 9.35, 6.25], "O61": [9.84, 1.57, 4.96], "O62": [5.18, 8.19, 7.29], "O65": [3.78, 3.65, 1.65], "O68": [9.13, 2.43, 7.67], "O70": [1.76, 1.76, 5.44], "O73": [3.2, 6.79, 3.14], "O74": [4.25, 5.16, 6.63], "O77": [9.12, 9.64, -0.5], "O79": [1.94, 0.89, 9.94], "O81": [10.97, 9.27, 5.07], "O84": [8.09, 6.19, 1.11], "O86": [7.53, 0.36, 6.63], "O89": [0.48, 2.66, 8.22], "O91": [6.41, 0.43, 3.94], "O92": [6.23, 2.38, 8.42], "O93": [2.71, 7.41, 6.16], "O94": [3.69, 11.41, 3.79], "O96": [3.24, 7.99, 0.39], "O97": [5.41, 6.26, 1.7], "O98": [8.79, 10.51, 4.27], "O100": [0.32, 6.78, 3.3], "O101": [9.7, 4.73, 3.25], "O102": [3.28, 2.57, 8.04], "Ag106": [6.99, 3.83, 6.8]}}, {"charge": "+1", "unpaired_electrons": 0, "carriers": "on or beside the defect", "lowest_of_the_charges_tried_at_fermi_levels": "above 1.10 eV and below 4.06 eV", "formation_energy_in_r2scan_ev": -0.46, "correction_included_in_hse06_ev": 0.34, "bonds_of_the_added_Ag": "O at 2.23, O at 2.26, O at 2.26, O at 2.33 Å", "other_minima": [{"uncorrected_energy_over_this_in_hse06_ev": 0.27, "unpaired_electrons": 0}], "unpaired_electrons_tried_in_either_method": [0, 2], "starts": {"HSE06": 3, "r²SCAN": 18}, "largest_force_ev_per_angstrom": 0.009, "relaxed_positions_of_atoms_that_moved_over_0.15_angstrom": {"Al16": [8.64, 1.85, 6.13], "La31": [7.29, 7.0, 6.56], "La33": [4.43, 4.04, 8.69], "La38": [11.58, 0.05, 5.19], "La42": [8.91, 2.57, 3.04], "O50": [7.48, 2.66, 5.08], "O53": [1.31, 2.54, 1.24], "O57": [4.55, 2.5, 4.66], "O61": [10.01, 1.78, 5.08], "O68": [9.12, 2.47, 7.72], "O92": [6.26, 2.48, 8.53], "O105": [6.47, 2.93, 2.6], "Ag106": [6.86, 3.87, 6.89]}}, {"charge": "0", "unpaired_electrons": 1, "carriers": "on or beside the defect", "formation_energy_in_r2scan_ev": 2.96, "bonds_of_the_added_Ag": "O at 2.36, O at 2.42, O at 2.45, La at 3.06, La at 3.31 Å", "atoms_with_most_spin": [{"atom": "Ag106", "spin": 0.38}], "unpaired_electrons_tried_in_either_method": [1], "starts": {"HSE06": 2, "r²SCAN": 18}, "largest_force_ev_per_angstrom": 0.033, "relaxed_positions_of_atoms_that_moved_over_0.15_angstrom": {"Al16": [8.5, 1.9, 6.15], "La33": [4.39, 4.0, 8.65], "O46": [6.69, 6.52, 9.96], "O50": [7.29, 2.77, 5.24], "O61": [9.86, 1.77, 5.07], "O68": [9.08, 2.44, 7.73], "O85": [9.57, 5.0, 10.11], "O92": [6.05, 2.28, 8.64], "Ag106": [7.1, 4.07, 7.52]}}, {"charge": "−1", "unpaired_electrons": 0, "carriers": "on or beside the defect", "lowest_of_the_charges_tried_at_fermi_levels": "above 4.06 eV", "formation_energy_in_r2scan_ev": 5.91, "correction_included_in_hse06_ev": -0.12, "bonds_of_the_added_Ag": "O at 2.47, La at 2.97, La at 3.04, La at 3.04, La at 3.13 Å", "unpaired_electrons_tried_in_either_method": [0], "starts": {"HSE06": 2, "r²SCAN": 16}, "largest_force_ev_per_angstrom": 0.021, "relaxed_positions_of_atoms_that_moved_over_0.15_angstrom": {"Al4": [6.67, 5.75, 11.6], "La29": [1.43, 6.34, 10.08], "La32": [9.06, 7.44, 9.88], "La33": [4.44, 3.94, 8.58], "La41": [7.96, 2.32, 10.59], "O43": [1.08, 5.38, 7.99], "O46": [6.76, 6.81, 10.22], "O48": [1.74, 5.33, 1.09], "O65": [3.73, 3.25, 1.38], "O75": [10.92, 7.63, 11.47], "O84": [8.19, 6.23, 1.02], "O85": [10.48, 5.47, 10.09], "O92": [5.93, 2.13, 8.85], "O95": [7.6, 0.19, 9.58], "O97": [5.47, 6.65, 1.16], "O99": [5.62, 1.38, 0.53], "O101": [9.64, 4.83, 3.25], "O103": [9.64, 7.19, 7.66], "Ag106": [7.34, 4.78, 8.93]}}]}